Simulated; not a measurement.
{"formula": "Sc2Ni6Ga", "space_group": "C2/m", "property": "optical response and colour of a metal", "method": {"name": "r²SCAN", "program": "dft", "known_error": "In our tests on 21 metals, its reflectance near 633 nm missed the measured one by 4 percentage points in the median, but by 19 to 28 in copper, TiN and AuAl₂, and in an earlier test by 38 in VN."}, "notes": ["The spectrum is that of independent particles, without local fields or spin–orbit coupling. The free electrons' damping isn't calculated, but taken as 0.1 eV. The transitions between bands are smeared by 0.1 eV, and their lifetimes, which would smooth peaks and dips, are left out.", "A reflectance is a flat surface's at normal incidence, and the colour is that of its mirror reflection in daylight. They and ε are means over polarisations. The film is free-standing and has that mean ε, and the sunlight is AM1.5G. The sphere is far smaller than the wavelength, and a value for a range is a mean over photon energy.", "The lowest plasmon is taken as the first energy at which ε₁ rises through zero with an ε₂ under 2, or under 5 if that zero is sharp. The strongest peak of energy loss can lie far higher. Over 8 eV ε₁ often grazes zero, so the plasmon can be many eV wide, and another zero could have counted. Its energy hasn't been tested against measurement."], "structure": {"cell": {"a": 8.546, "b": 5.051, "c": 5.658, "beta": 102.99}, "sites": [["Sc", "4i", 0.3529, 0, 0.151], ["Ni", "4i", 0.1223, 0, 0.6743], ["Ni", "8j", 0.1322, 0.2644, 0.3329], ["Ga", "2a", 0, 0, 0]], "relaxed_in": "r²SCAN", "starting_structure": "a calculated one from the Alexandria database"}, "values": {"unscreened_plasma_energy_of_free_electrons_eV": 3.1, "least_unscreened_plasma_energy_over_polarisations_eV": 2.7, "polarisation_of_plasmon_and_onset": "in the direction in which the crystal conducts best", "lowest_plasmon_eV": 13.12, "interband_onset_eV": null, "reflectance_percent": {"450 nm": 56, "550 nm": 58, "633 nm": 59, "650 nm": 60}, "permittivity_at_633_nm": {"ε1": -5.0, "ε2": 21}, "interband_ε2": {"0.5 eV": 82, "0.75 eV": 64, "1 eV": 50, "1.25 eV": 39, "1.5 eV": 32, "2 eV": 20, "3 eV": 13, "5 eV": 6.8}, "plasmonic_quality_−ε1/ε2_at_633_nm": 0.24, "colour_CIELAB": {"L*": 81, "a*": 1, "b*": 2, "C*": 2}, "sunlight_absorbed_by_an_opaque_piece_percent": 37, "daylight_through_a_10_nm_film_percent": 23, "width_of_hyperbolic_range_eV": 0.0, "absorption_of_a_small_sphere_in_water_um2_per_um3": {"400 to 700 nm": 16, "700 to 1350 nm": 4.2}, "mean_interband_ε2_from_800_to_2500_nm": 51}, "ground_state": {"method": "r²SCAN", "program": "dft", "energy_above_hull_meV_per_atom": 50, "magnetic_order": "none"}, "notes_on_the_results": {"notes": ["The free electrons' plasma energy is 3.10 eV (3.5 at 29° from c, 3.1 at 16° from a and 2.7 along b). The plasmon is given for light polarised in the direction in which the crystal conducts best. With the transitions between bands, the lowest plasmon lies at 13.12 eV, where that polarisation's ε₁ rises through zero and ε₂, with the free electrons' part, is 1.2.", "For light polarised in the direction in which the crystal conducts best, the ε₂ of the transitions between bands is already over 1 at 0.3 eV, the lowest energy that is looked at, so no onset is given. A clear window, in which it stays under 1 just above the plasmon, is looked for only where the plasmon lies under 5 eV.", "At 633 nm, by axis, ε is −12 + 21i nearly perpendicular to the ab plane, −2.6 + 23i along b and −0.35 + 18i at 4° from a. Depending on the polarisation, the reflectance runs from 53 to 67%, a contrast of 15 points by the unrounded values.", "The absorption of a small sphere of it in water has no strong, clear peak between 0.5 and 5 eV, but rises to 79 μm² per μm³ by 5 eV. The sphere's plasmon needs ε₁ near −3.5 and a small ε₂.", "From 0.49 eV to 1.40 eV, ε₁ is negative for one polarisation and positive for another, and that is the widest of several such stretches. But to count as hyperbolic it has to be larger in size than ε₂ in both, and no such range is 0.05 eV wide. Within that stretch it comes nearest at 0.81 eV, where ε is −16 + 67i at 28° from a and 13 + 53i along b."]}, "run_times": {"this_property": ["r²SCAN single point with independent-particle optics (9 atoms, 525 k-points, 151 bands, k·p interpolation between the k-points): 4.3 min on 4 vCPUs (AMD EPYC)."]}}